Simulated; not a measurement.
{"formula": "Ag5CuCl8", "space_group": "I-4", "property": "Bader charges", "method": {"name": "r²SCAN+U+rVV10 (U = 3 eV on Cu), with Bader's analysis of the density", "program": "our DFT code", "known_error": "In our tests on over 100 crystals, our DFT code's and VASP's mean charges of an element differed by 0.01 e in the median, and by about 0.3 e at most, in perchlorates, where our DFT code's match a calculation with all the electrons."}, "notes": ["Sites are numbered by element in the order of the structure's list, and are given only where an element's atoms differ by 0.05 e or more.", "A Bader charge is not an oxidation state: in a salt it's usually smaller, and in an alloy it also counts how the atoms share the space.", "Our own script averages the atoms' charges, and gives any maximum of the density on a bond between two like atoms of a non-metal or metalloid to those atoms.", "Electrons between the atoms, as in an electride, count as an atom's unless the density has a maximum there.", "The remaining notes are on the crystal's structure and ground state.", "r²SCAN+U+rVV10 can choose the wrong magnetic order, or give one to a crystal that really has none."], "caution": "The crystal's structure or ground state is in some doubt; see the notes after the results.", "values": {"mean_charges_e": {"Ag": 0.68, "Cu": 0.97, "Cl": -0.55}, "charges_of_unlike_sites_e": {"Ag1": 0.63, "Ag2": 0.69}, "mean_basin_volumes_Å3": {"Ag": 18.8, "Cu": 12.5, "Cl": 25.3}}, "structure": {"cell": {"a": 8.794, "c": 8.012}, "sites": [["Ag", "2a", 0, 0, 0], ["Ag", "8g", 0.2076, 0.2615, 0.6077], ["Cu", "2c", 0, 0.5, 0.25], ["Cl", "8g", 0.0285, 0.2539, 0.3376], ["Cl", "8g", 0.054, 0.2712, 0.8859]], "relaxed_in": "r²SCAN+U+rVV10 (U = 3 eV on Cu)", "starting_structure": "a calculated one from the Alexandria database"}, "ground_state": {"method": "r²SCAN+U+rVV10", "program": "our DFT code", "energy_above_hull_meV_per_atom": 37, "magnetic_order": "ferromagnetic"}, "notes_on_the_results": {"notes": ["The remaining notes are on the crystal's structure and ground state.", "The ground state's Fermi level lies about 0.3 eV below a gap of about 2.2 eV, with 2 holes between them for every 14 atoms.", "The crystal comes out as a metal with its U, which suits insulators: a U favours moments, and an order of charges or orbitals that would open a gap can be missed."]}, "run_times": {"this_property": ["Our DFT code, r²SCAN+U+rVV10 single point with Bader charges (14 atoms, 384 k-points, spin-polarised): 87 s on 16 vCPUs (Intel Xeon)."]}}